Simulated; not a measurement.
{"formula": "Ba2Au3Ga4Sn", "space_group": "P-4m2", "property": "Mössbauer parameters", "of": {"nucleus": "197Au"}, "method": {"name": "r²SCAN", "program": "dft", "known_error": "Those of linear gold(I) were 11 to 38% too small, and those of square-planar gold(III) up to 1.9 mm/s off, most of all where the measured one is near zero."}, "notes": ["Spin–orbit coupling is left out, which can move the gradients at and beside Au and Sn. In our tests it moved some heavy elements' by next to nothing, and Bi's in Bi₂Se₃ by over half.", "The line was fitted to shifts from −1.47 to +2.45 mm/s, so one outside that range may be further off."], "structure": {"cell": {"a": 4.608, "c": 11.046}, "sites": [["Ba", "2g", 0, 0.5, 0.2572], ["Au", "1a", 0, 0, 0], ["Au", "2g", 0, 0.5, 0.6188], ["Ga", "1c", 0.5, 0.5, 0.5], ["Ga", "1d", 0, 0, 0.5], ["Ga", "2g", 0, 0.5, 0.8566], ["Sn", "1b", 0.5, 0.5, 0]], "relaxed_in": "r²SCAN", "starting_structure": "a calculated one from the Alexandria database"}, "values": {"sites": {"Au1": {"isomer_shift_mm_per_s": null, "quadrupole_splitting_mm_per_s": -0.71, "Vzz_1e21_V_per_m2": -6.65, "asymmetry": 0, "Vzz_axis": "along c"}, "Au2": {"isomer_shift_mm_per_s": null, "quadrupole_splitting_mm_per_s": -0.27, "Vzz_1e21_V_per_m2": -2.51, "asymmetry": 0.34, "Vzz_axis": "along c (towards a neighbouring Ga)"}}}, "ground_state": {"method": "r²SCAN", "program": "dft", "energy_above_hull_meV_per_atom": 15, "magnetic_order": "none"}, "notes_on_the_results": {"notes": ["The parameters are for atoms at rest. Velocities are for the γ ray of 77.3 keV. The splitting has the sign of eQVzz, for the ground level's tabulated quadrupole moment Q of +547 mb (Stone, IAEA, INDC(NDS)-0833, 2021). A site's number counts its element's sites in the structure's order.", "At Au1 the isomer shift comes out as +3.19 mm/s.", "At Au2 the isomer shift comes out as +4.48 mm/s.", "By Löwdin's projections in the DFT code, Au1's d orbitals hold 9.64 electrons, and dxy + dx²−y² − (dxz + dyz)/2 − dz² is +0.01, with z along the axis of Vzz; Au2's d orbitals hold 9.55 electrons, and dxy + dx²−y² − (dxz + dyz)/2 − dz² is −0.02, with z along the axis of Vzz. These counts move charge from anions to cations, so they compare only between sites with like neighbours, and to about 0.03 electron. A positive imbalance makes Vzz more positive, but uneven p orbitals, which aren't counted, often outweigh it.", "The isomer shift is against a source in Pt, from the density at the nucleus by a straight line that is fitted to the measured shifts of 12 sites. It misses those by nearly a fifth of their range, so the shift isn't given as a value."]}, "run_times": {"this_property": ["r²SCAN single point with electric field gradients (10 atoms, 1,620 k-points): 77 s on 4 vCPUs (Intel Xeon).", "r²SCAN single point with electric field gradients on a coarser k-mesh as a check (10 atoms, 784 k-points): 51 s on 4 vCPUs (Intel Xeon).", "r²SCAN single point (10 atoms, 384 k-points): 49 s on 4 vCPUs (AMD EPYC).", "Together these used 12 vCPU-minutes."]}}